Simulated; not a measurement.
{"formula": "C12H12N2O2S", "space_group": "P-1", "property": "effective masses", "method": {"name": "r²SCAN+rVV10 without spin–orbit coupling or phonons, as the bare bands' conductivity masses, averaged over each edge's carriers at 300 K", "program": "The DFT code and BoltzTraP2 26.3.1"}, "notes": ["A carrier's mass is the harmonic mean over directions.", "The distance to the next band is the least at one k-point, among the states within 0.1 eV of the edge.", "A density-of-states mass gives the effective density of states at 300 K, and can lie under the conductivity mass where a band isn't parabolic.", "Coordinates of k are in the reciprocal axes of the conventional cell.", "The remaining notes are on the crystal's structure and ground state.", "In a crystal of molecules, the gap in r²SCAN+rVV10 was typically 35 to 45% narrower than by G₀W₀ in our tests."], "caution": "The crystal's structure or ground state is in some doubt; see the notes after the results.", "structure": {"cell": {"a": 7.189, "b": 8.528, "c": 9.811, "alpha": 103.95, "beta": 91.05, "gamma": 110.19}, "sites": [["C", "2i", 0.0348, 0.1892, 0.3255], ["C", "2i", 0.1575, 0.34, 0.4432], ["C", "2i", 0.1998, 0.296, 0.5643], ["C", "2i", 0.1872, 0.3687, 0.9109], ["C", "2i", 0.2256, 0.5168, 0.4409], ["C", "2i", 0.2934, 0.0241, 0.0551], ["C", "2i", 0.3371, 0.3504, 0.8072], ["C", "2i", 0.3395, 0.6393, 0.5697], ["C", "2i", 0.3825, 0.585, 0.6876], ["C", "2i", 0.4292, 0.1398, 0.184], ["C", "2i", 0.4691, 0.071, 0.2933], ["C", "2i", 0.4159, 0.8189, 0.5852], ["H", "2i", 0.0388, 0.3504, 0.2178], ["H", "2i", 0.0364, 0.284, 0.8641], ["H", "2i", 0.142, 0.1617, 0.5673], ["H", "2i", 0.1397, 0.0118, 0.0731], ["H", "2i", 0.2229, 0.3317, 1.0042], ["H", "2i", 0.1931, 0.5022, 0.9443], ["H", "2i", 0.3201, 0.2149, 0.7672], ["H", "2i", 0.2984, 0.8941, 0.0309], ["H", "2i", 0.3273, 0.0761, 0.9637], ["H", "2i", 0.4062, 0.9323, 0.2804], ["H", "2i", 0.4893, 0.4258, 0.855], ["H", "2i", 0.3802, 0.8659, 0.4987], ["O", "2i", 0.0196, 0.7797, 0.7917], ["O", "2i", 0.0153, 0.9595, 0.6648], ["N", "2i", 0.3075, 0.4101, 0.6816], ["N", "2i", 0.5057, 0.3086, 0.1934], ["S", "2i", 0.1815, 0.5879, 0.3008]], "relaxed_in": "r²SCAN+rVV10", "starting_structure": "a measured one from the Crystallography Open Database"}, "values": {"electron_mass_mₑ": 3.9, "electron_masses_by_direction_mₑ": {"at 14° from a": 2.2, "at 8° from [111]": 3.6, "at 15° from [01−1]": 26}, "electron_density_of_states_mass_mₑ": 4.1, "effective_density_of_conduction_states_at_300_K_per_cm3": 2.1e+20, "conduction_bottom_at": "zone-boundary point k = (0, 0, 0.5)", "distance_to_the_next_conduction_band_eV": 0.37, "hole_mass_mₑ": 6.5, "hole_masses_by_direction_mₑ": {"at 2° from c": 3.7, "at 10° from a": 6.6, "at 10° from the normal to the ac plane": 26}, "hole_density_of_states_mass_mₑ": 5.4, "effective_density_of_valence_states_at_300_K_per_cm3": 3.2e+20, "valence_top_at": "zone-boundary point k = (0.5, −0.5, 0)", "distance_to_the_next_valence_band_eV": 0.1}, "ground_state": {"method": "r²SCAN+rVV10", "program": "dft", "energy_above_hull_meV_per_atom": 172, "magnetic_order": "none"}, "notes_on_the_results": {"notes": ["The remaining notes are on the crystal's structure and ground state.", "The crystal's relaxation moved far from the starting structure.", "Its volume ends 8% smaller than in the measured structure from which it began. The calculation leaves out thermal and zero-point expansion."], "on_the_method": {"known_error": "We have no test on crystals of molecules or on bands as narrow as its electrons' and holes', whose masses depend strongly on the functional, and whose real carriers often hop as small polarons."}}, "run_times": {"this_property": ["r²SCAN+rVV10 single point with band energies, 4 runs (58 atoms, 24 k-points): from 19 s (bands at 58 k-points) to 58 s (bands at 320 k-points) on 16 vCPUs (AMD EPYC), summing to 2.6 min.", "BoltzTraP2, band interpolation and Boltzmann transport (58 atoms, 6 bands, 317 irreducible k-points): 3 s on 4 vCPUs (AMD EPYC).", "Together these used 42 vCPU-minutes."]}}